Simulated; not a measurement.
{"formula": "Cs2YbCl4", "space_group": "I4/mmm", "property": "surface energy and band edges", "of": {"face": "(1 1 2)", "terminations": ["2 Cl, with Cl at 0.63 Å beneath it as cut", "Cl, with Cs at 0.11 Å beneath it as cut"]}, "method": {"name": "r²SCAN+rVV10 on a slab", "program": "dft"}, "notes": ["The cut breaks 14.2 Cs–Cl (3.40 to 3.77 Å) and 2.8 Yb–Cl (2.66 Å) bonds per nm², for the two new faces together.", "The slab's two sides differ, so its energy and stress are their means, and any pair of numbers is in the order of the terminations.", "The slab is bare and stoichiometric. A learned potential (PET-OMat) chose its cut.", "The values leave out spin–orbit coupling.", "The remaining notes are on the crystal's structure and ground state.", "r²SCAN binds trivalent Yb too weakly, by about 0.6 eV for each Yb atom beyond its usual error, and divalent YbCl₂ by 0.4, in our tests against measurement.", "r²SCAN puts ytterbium's filled 4f states too high, so the real gap may be much wider than r²SCAN's.", "The ground state's two gaps alone don't show whether spin–orbit coupling has inverted the bands.", "With spin–orbit coupling a gap in r²SCAN+rVV10 is usually too narrow, unless the bands are inverted, so it needn't be nearer the real one than the gap without."], "caution": "Some of these results are doubtful; see the notes after them.", "structure": {"cell": {"a": 5.325, "c": 17.134}, "sites": [["Cs", "4e", 0, 0, 0.3571], ["Yb", "2a", 0, 0, 0], ["Cl", "4c", 0, 0.5, 0], ["Cl", "4e", 0, 0, 0.1585]], "relaxed_in": "r²SCAN+rVV10", "starting_structure": "a calculated one from the Materials Project", "slab": {"atoms": 42, "thickness_A": 20.7, "surface_cell": {"a": 7.53, "b": 9.36, "gamma": 90.0}}}, "values": {"mean_surface_energy_J_per_m2": null, "ionisation_energy_eV": null, "electron_affinity_eV": null}, "ground_state": {"method": "r²SCAN+rVV10", "program": "dft", "energy_above_hull_meV_per_atom": 6, "magnetic_order": "none"}, "notes_on_the_results": {"notes": ["As cut, the slab seems to have an electric field inside, from a polar cut or from charge that passes between its sides, and it wasn't relaxed. Another termination of this face needn't have one. Such a field tilts a slab's levels, and makes its energy depend on its thickness. So its figures are unreliable, and none is given as a value."], "on_the_method": {"known_error": "None applies, since it gives no value."}}, "run_times": {"this_property": ["The learned potential PET-OMat, first guess at the structure, which DFT may not use (7 atoms): 8 s on 4 vCPUs (AMD EPYC).", "The learned potential PET-OMat, screening and relaxations of candidate slabs, 3 runs (at most 128 atoms): from 20 s (1 face) to 7.3 min (14 faces) on 16 vCPUs (AMD EPYC), summing to 8.8 min.", "r²SCAN+rVV10 single point, 13 runs: from 13 s (21 atoms, 36 k-points, cell with vacuum) to 3.2 min (84 atoms, 32 k-points, cell with vacuum) on 16 vCPUs (AMD EPYC), summing to 16 min.", "r²SCAN+rVV10 single point, 5 runs: from 14 s (7 atoms, 144 k-points) to 37 s (14 atoms, 36 k-points, cell with vacuum) on 4 vCPUs (AMD EPYC), summing to 1.9 min.", "r²SCAN+rVV10 relaxation in a fixed cell, 7 runs (cell with vacuum): from 12 s (14 atoms, 25 k-points, 6 steps) to 6.0 min (84 atoms, 15 k-points, 5 steps) on 16 vCPUs (AMD EPYC), summing to 14 min.", "r²SCAN+rVV10 single point with band energies, 2 runs (cell with vacuum): 27 s (21 atoms, 36 k-points, bands at 17 k-points) and 5.1 min (84 atoms, 32 k-points, bands at 14 k-points) on 16 vCPUs (AMD EPYC).", "r²SCAN+rVV10 single point with band energies, 2 runs (7 atoms, bands at 1 k-point): 7 s (72 k-points) and 9 s (75 k-points) on 4 vCPUs (AMD EPYC).", "HSE06 single point, 2 runs: 34 s (7 atoms, 75 k-points) and 3.3 min (14 atoms, 16 k-points, cell with vacuum) on 16 vCPUs (AMD EPYC).", "HSE06 single point (56 atoms, 6 k-points, cell with vacuum): 2.4 h on 32 vCPUs (AMD EPYC).", "Together these used 90 vCPU-hours.", "These runs were for 5 cuts of its faces together."]}}